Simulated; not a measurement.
{"formula": "Cu2ZnGeSe2S2", "space_group": "Pmn2_1", "property": "point defect", "of": {"defect": "Cu vacancy"}, "method": {"name": "r²SCAN supercell at one k-point, searched from several starting structures in PBEsol, corrected for its size, and set against HSE06's band edges", "program": "VASP 6.6.1, with our DFT code for the band edges and the permittivity, and pydefect 0.10.1 for the correction"}, "notes": ["Charges from +1 to −1 were calculated, in a supercell of 64 atoms whose images lie 12.0 Å apart. There, at one mean-value k-point, away from Γ, VASP relaxed six defect structures with PBEsol, and then, with r²SCAN, the best at each charge that the defect held. A relaxation stops, often at its first step in the second functional, once it is predicted to gain under 4 meV more in the first or 8 meV in the second, and that gain is counted. One that runs out of steps may have up to 50 meV left. The size correction (after Kumagai and Oba) uses a static permittivity of 10.4 to 11.2 by axis.", "The remaining notes are on the crystal's structure and ground state.", "r²SCAN puts Cu's and Ag's filled d levels too high, so such a compound's gap is typically 0.6 to 1.1 eV too narrow, and can close."], "caution": "The crystal's structure or ground state is in some doubt; see the notes after the results.", "values": {"host_band_gap_eV": 1.45, "stable_charges": [0, -1], "transition_levels": [{"charges": "0/-1", "above_valence_band_eV": 0.06, "below_conduction_band_eV": 1.4, "kind": "shallow acceptor"}], "formation_energy_with_fermi_level_at_valence_band_top_eV": {"0": 0.88, "-1": 0.94}, "formation_energy_with_fermi_level_in_mid_gap_eV": 0.21, "growth_for_these_energies": {"favours_the_defect": "most", "chemical_potentials_from_elements_at_0_K_eV": {"Cu": -0.2}, "in_equilibrium_with": ["the phases into which the crystal would decompose, in its place", "elemental Ge", "solid GeSe₂ from the Materials Project", "solid Cu₅Ge₂Se₇ (structure by analogy)"]}}, "structure": {"cell": {"a": 7.672, "b": 6.646, "c": 6.309}, "sites": [["Cu", "4b", 0.249, 0.1895, 0], ["Zn", "2a", 0, 0.3541, 0.485], ["Ge", "2a", 0, 0.6616, 0.9889], ["Se", "4b", 0.2479, 0.8385, 0.1195], ["S", "2a", 0, 0.3431, 0.1126], ["S", "2a", 0, 0.6768, 0.6288]], "relaxed_in": "r²SCAN", "starting_structure": "a calculated one from the Materials Project"}, "ground_state": {"method": "r²SCAN", "program": "our DFT code", "energy_above_hull_meV_per_atom": 7, "magnetic_order": "none"}, "notes_on_the_results": {"notes": ["Aligned by the mean electrostatic potential, HSE06's valence-band top lies 0.63 eV below r²SCAN's, and its conduction-band bottom 0.19 eV above r²SCAN's, whose gap is 0.64 eV with the supercell's settings. Unless it is said below, a deep level stays put while those edges move, so its depth changes by that edge's shift.", "The level (0/−1) is shallow: no deeper state of its hole was found by a search that began in PBEsol, and a hydrogen-like model with a calculated band mass of 0.5 free-electron masses binds it by roughly 0.057 eV.", "At a charge of −1, its 2 nearest S (at first 2.28 Å away) move about 0.05 Å inwards, and its 2 nearest Se (at first 2.41 to 2.45 Å away) move about 0.1 Å inwards.", "These energies put the crystal 7 meV per atom above its competing phases of other formulas, which is within the functional's error, so it is taken as level with them, which narrows the chemical potentials' range or fixes them.", "With the Fermi level less than 0.52 eV below the conduction-band bottom its energy is below zero, so it would form until it had pushed the Fermi level back.", "The remaining notes are on the crystal's structure and ground state.", "Learned potentials relaxed some other structures of this formula and put them higher, and DFT didn't calculate them, so one may still be lower."], "on_the_method": {"known_error": "This sort of defect wasn't checked systematically, but donors' levels deeper than 0.1 eV were 0.4 eV from measured ones on average, and anion vacancies' 0.6 eV; formation energies were 0.5 eV off for Schottky and Frenkel pairs, nearly all in halides, and a like calculation of neutral oxygen vacancies was 0.8 eV off."}}, "run_times": {"this_property": ["Our DFT code, r²SCAN single point (16 atoms, 36 k-points): 24 s on 4 vCPUs (Intel Xeon Platinum 8488C).", "Our DFT code, HSE06 single point (16 atoms, 54 k-points): 2.1 min on 16 vCPUs (Intel Xeon).", "Our DFT code, r²SCAN single point with band energies (16 atoms, 64 k-points, bands at 4 k-points): 47 s on 4 vCPUs (Intel Xeon Platinum 8259CL).", "Our DFT code, r²SCAN DFPT Γ-point phonons, permittivity and Born charges with their ground state (16 atoms, 120 k-points, further k-points of its own for the field's response): 3.0 min on 16 vCPUs (AMD EPYC).", "pydefect, finite-size charge corrections, 5 runs: 2 to 3 s each on 4 vCPUs, summing to 11 s.", "Its runs, timed or not, include those on the perfect crystal, and any on an element, but not those behind its hull of competing phases."]}}